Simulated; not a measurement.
{"formula": "TiVIrAl", "space_group": "F-43m", "property": "magnetic ordering temperature, exchange couplings and magnons", "method": {"name": "r²SCAN linear response, with a classical Monte Carlo", "program": "The DFT code and UppASD 6.0.2"}, "notes": ["The spins are turned slightly, with all the electrons free to relax, and the energy is mapped on E = −Σ J e·e over pairs of unit vectors, so a positive J favours parallel spins.", "The magnons are from linear spin-wave theory without anisotropy.", "The Curie–Weiss temperature is much rougher than an ordering temperature, and can have the wrong sign where couplings compete.", "A coupling's neighbours are the number of such pairs that an atom of its first site has, on average.", "With the same couplings, quantum spins S would have mean-field and Curie–Weiss temperatures (S + 1)/S times as large as these classical ones.", "The values leave out spin–orbit coupling.", "The remaining notes are on the crystal's structure and ground state.", "In an intermetallic compound, boride, carbide or silicide of a transition metal, the gap in r²SCAN can be too wide as well as too narrow.", "r²SCAN can choose the wrong magnetic order, or give one to a crystal that really has none."], "caution": "Some of these results are doubtful; see the notes after them.", "structure": {"cell": {"a": 6.149}, "sites": [["Ti", "4a", 0, 0, 0], ["V", "4c", 0.25, 0.25, 0.25], ["Ir", "4d", 0.75, 0.75, 0.75], ["Al", "4b", 0.5, 0.5, 0.5]], "relaxed_in": "r²SCAN", "starting_structure": "a calculated one from the Open Quantum Materials Database"}, "values": {"curie_temperature_K": 440, "mean_field_temperature_K": 603, "curie_weiss_temperature_K": 603, "model_keeps_the_order": true, "magnon_bandwidth_meV": 198, "spin_wave_stiffness_meV_Å2": 279, "exchange_stiffness_pJ_per_m": 5.8, "mean_spins_with_what_they_induce_μB": {"V": 3.0}, "chief_couplings": [{"pair": "V–V", "distance_Å": 4.35, "neighbours": 12, "J_meV": 16.8}, {"pair": "V–V", "distance_Å": 6.15, "neighbours": 6, "J_meV": -11.2}, {"pair": "V–V", "distance_Å": 7.53, "neighbours": 24, "J_meV": 0.9}]}, "ground_state": {"method": "r²SCAN", "program": "dft", "energy_above_hull_meV_per_atom": 0, "magnetic_order": "ferromagnetic"}, "notes_on_the_results": {"notes": ["In this calculation it is an insulator, with a gap of 0.38 eV. That is judged on a k-mesh, between whose points so narrow a gap may close. The moments on Ti (0.35 μB), Ir (0.13 μB) and Al (0.13 μB) count as induced, and not as spins. Induced moments are by Hirshfeld's partitioning.", "All of one atom's couplings add up to: V +156 meV. The model fades them out between 7 and 14 Å, and each sum is of the faded ones, though the chief couplings are given whole.", "In the model this order is stable against every small turn, so no spiral, canting or other order lies lower.", "Couplings that oppose this order cancel 30% of those that favour it. The Monte Carlo's figure is sensitive to errors in that share.", "The response is on a k-mesh of 512 points, with a smearing of 0.05 eV."]}, "run_times": {"this_property": ["r²SCAN single point (4 atoms, 6×6×6 k-mesh, spin-polarised, light settings): 5 s on 4 vCPUs (AMD EPYC).", "r²SCAN single point with exchange couplings (4 atoms, 8×8×8 k-mesh, spin-polarised): 11 min on 4 vCPUs (Intel Xeon).", "UppASD, classical Heisenberg Monte Carlo temperature scan with the model's ground state and spin waves (1 spin and 100 couplings per cell, supercells of some thousands of spins): 3.0 min on 2 vCPUs (AMD EPYC).", "Together these used 48 vCPU-minutes."]}}